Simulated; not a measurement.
{"formula": "C10H19Cl2N5O2", "space_group": "P-1", "property": "orbital make-up of the electronic states", "method": {"name": "r²SCAN+rVV10, with Löwdin's projections of the states", "program": "our DFT code", "known_error": "In our tests on 61 crystals, our DFT code and VASP agreed within 0.05 eV on a centre and 1 point on a share nine times in ten, but another choice of orbitals often changes a share by 10 to 60% of itself, and typically moves a centre by 0.1 eV, or by 0.3 for an early metal's d and 0.7 for a metal's p."}, "notes": ["Our DFT code projects the states on free atoms' orbitals, made orthogonal by Löwdin's method, and our own script averages over energy, so counts and shares are approximate.", "A shell's centre is the mean energy of the middle 80% of its filled states, over all its element's atoms, and its marks are the means around their 10% and 90% points. Its count includes its share of the bonds, so a formally empty shell has one too.", "Energies are from the valence-band top, and states are counted down to −12 eV. A shell may have gaps between its marks, so its centre is a mean and needn't be a level. Weight in a distant band can pull a mark far out, and the centre too.", "The shares of the highest filled and the lowest empty state are means over any states that are degenerate with them. Those within 0.3 eV can differ, since a flatter band nearby can outweigh that state.", "The rest of the states lies in shells that aren't named, such as most elements' outer s, or in no orbital, as between the atoms.", "The remaining notes are on the crystal's structure and ground state.", "In a crystal of molecules, the gap in r²SCAN+rVV10 was typically 35 to 45% narrower than by G₀W₀ in our tests."], "caution": "Some of these results are doubtful; see the notes after them.", "values": {"filled_shells": {"C 2p": {"electrons_per_atom": 2.7, "centre_eV": -5.11, "lower_mark_eV": -8.9, "upper_mark_eV": -1.6}, "H 1s": {"electrons_per_atom": 0.6, "centre_eV": -5.87, "lower_mark_eV": -10.0, "upper_mark_eV": -2.3}, "O 2p": {"electrons_per_atom": 4.7, "centre_eV": -2.66, "lower_mark_eV": -6.6, "upper_mark_eV": -0.4}, "N 2p": {"electrons_per_atom": 3.7, "centre_eV": -5.94, "lower_mark_eV": -10.2, "upper_mark_eV": -0.8}, "Cl 3p": {"electrons_per_atom": 5.7, "centre_eV": -0.53, "lower_mark_eV": -1.0, "upper_mark_eV": -0.2}}, "shares_within_0.3_eV_of_the_valence_band_top_percent": {"Cl 3p": 54, "C 2p": 16, "N 2p": 14, "O 2p": 12, "H 1s": 3, "the rest": 1}, "shares_within_0.3_eV_of_the_conduction_band_bottom_percent": {"C 2p": 54, "N 2p": 34, "H 1s": 3, "O 2p": 2, "the rest": 7}, "shares_of_the_highest_filled_state_percent": {"C 2p": 54, "N 2p": 20, "Cl 3p": 13, "O 2p": 8, "H 1s": 3, "the rest": 1}, "shares_of_the_lowest_empty_state_percent": {"C 2p": 53, "N 2p": 29, "H 1s": 5, "O 2p": 5, "the rest": 7}}, "structure": {"cell": {"a": 7.191, "b": 8.35, "c": 12.768, "alpha": 81.34, "beta": 79.51, "gamma": 66.31}, "sites": [["C", "2i", 0.1921, 0.1597, 0.2277], ["C", "2i", 0.1998, 0.337, 0.2339], ["C", "2i", 0.219, 0.4283, 0.1235], ["C", "2i", 0.2092, 0.8973, 0.3446], ["C", "2i", 0.2397, 0.6828, 0.0122], ["C", "2i", 0.2609, 0.852, 0.025], ["C", "2i", 0.2519, 0.8035, 0.4541], ["C", "2i", 0.2738, 0.9565, 0.9213], ["C", "2i", 0.2809, 0.1894, 0.8138], ["C", "2i", 0.2834, 0.9229, 0.8184], ["H", "2i", 0.0493, 0.1776, 0.2], ["H", "2i", 0.0609, 0.4199, 0.2818], ["H", "2i", 0.1053, 0.7085, 0.9734], ["H", "2i", 0.095, 0.6429, 0.453], ["H", "2i", 0.1315, 0.9304, 0.08], ["H", "2i", 0.1433, 0.878, 0.5178], ["H", "2i", 0.2312, 0.1106, 0.3935], ["H", "2i", 0.2185, 0.6439, 0.1829], ["H", "2i", 0.2591, 0.1947, 0.9783], ["H", "2i", 0.2853, 0.317, 0.7842], ["H", "2i", 0.2834, 0.0949, 0.6727], ["H", "2i", 0.2707, 0.5696, 0.538], ["H", "2i", 0.29, 0.8083, 0.7855], ["H", "2i", 0.3181, 0.0852, 0.1697], ["H", "2i", 0.3297, 0.3237, 0.2729], ["H", "2i", 0.3502, 0.5535, 0.4055], ["H", "2i", 0.3716, 0.6001, 0.9604], ["H", "2i", 0.3973, 0.8205, 0.0632], ["H", "2i", 0.4052, 0.7862, 0.4673], ["O", "2i", 0.1827, 0.8261, 0.2738], ["O", "2i", 0.2325, 0.3599, 0.041], ["N", "2i", 0.2073, 0.0598, 0.3313], ["N", "2i", 0.2219, 0.5885, 0.1164], ["N", "2i", 0.2408, 0.6299, 0.4623], ["N", "2i", 0.2728, 0.1231, 0.9155], ["N", "2i", 0.2883, 0.0692, 0.7542], ["Cl", "2i", 0.2355, 0.2412, 0.5261], ["Cl", "2i", 0.3595, 0.5577, 0.6946]], "relaxed_in": "r²SCAN+rVV10", "starting_structure": "a measured one from the Crystallography Open Database"}, "ground_state": {"method": "r²SCAN+rVV10", "program": "our DFT code", "energy_above_hull_meV_per_atom": 133, "magnetic_order": "none"}, "notes_on_the_results": {"notes": ["What a shell has below the lowest energy that is counted, as in the 2s bands of N, O and F, is left out, so its count can be short. That limit may run through a band here, so the marks and centres of H 1s and N 2p may depend on it."]}, "run_times": {"this_property": ["Our DFT code, r²SCAN+rVV10 single point with density of states (76 atoms, 48 k-points, 360-point k-mesh for the density of states): 7.0 min on 16 vCPUs (Intel Xeon)."]}}